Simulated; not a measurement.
{"material": "amorphous Ge₃₀Sb₈Se₃₅Te₂₇", "family": "selector and phase-change alloys", "design": {"base": "Se", "second": "Ge", "second_percent": 30, "third": "Te", "third_percent": 27, "fourth": "Sb", "fourth_percent": 8}, "nominal_atomic_percent": {"Ge": 30.0, "Sb": 8.0, "Se": 35.0, "Te": 27.0}, "method": "One cell of this glass, which learned potentials quenched from the melt and DFT then relaxed. One cell's values scatter about the glass's. The melts were cooled under a load, which was chosen to bring six trial glasses near their measured densities. So fast a quench leaves more disorder than a real glass has, and the composition may really crystallise or unmix. VASP then calculated the cells in r²SCAN+rVV10 at one k-point, without spin. A cell counts as relaxed if no force is over 0.15 eV/Å. A learned potential proposes how the ions follow a strain or a field, and directions in which it slides are pinned. That can leave one cell's modulus a fifth too high. The moduli are Voigt's averages, an upper bound. Neighbours are counted within 0.4 Å of the sum of their covalent radii but not across four-membered rings, and their means are over the atoms. The mean bond length averages each kind of bond's median. The formation energy is from the elements' crystals and molecules, whose runs had their own cutoff and k-meshes, with no correction. The electrons' responses are plain r²SCAN's. The spectrum is of independent electrons on a finer mesh, with the empty bands raised by HSE06's shift. Tauc's line is fitted where α is 100,000 to 400,000 per cm. The index is at 1550 nm, from that spectrum alone. The index leaves out the defects' absorption, below the Tauc gap or under 0.25 eV in r²SCAN. A nearly gapless cell's index can be a fifth from the others'.", "check_against_measurements": {"summary": "Against measurements on chalcogenide films and glasses, this method's mean error, and its root-mean-square error in a change, were: density 3% low and 4% (32 cases, and 1 with no value); Young's modulus 14% low and 20% (32 cases); index 7% high and 11% (18 cases); dielectric constant κ 4% high and 24% (8 cases, and 2 with no value); Tauc gap 22% low and 29% (27 cases). Over amorphous materials of all sorts, they were 1% high and 2% for 50 bond lengths, and 1% high and 13% for 53 coordination numbers. Between like materials the Tauc gap did no better than predicting no change. There were too few cases to judge dielectric constant κ. No formation energy or thermal conductivity was compared.", "properties": {"density": {"bar": "met", "least_change_taken_as_resolved": "10%"}, "Young's modulus": {"bar": "missed, with an error in a change of 20%, against a bar of 13% and 44% for predicting no change", "least_change_taken_as_resolved": "22%"}, "refractive index": {"bar": "missed, with an error in a change of 11%, against a bar of 3.5% and 22% for predicting no change", "least_change_taken_as_resolved": "13%"}, "mean bond length": {"bar": "missed, with an error in a change of 2.7% among films, against a bar of 2% and 22% for predicting no change", "least_change_taken_as_resolved": "4%"}, "mean coordination number": {"bar": "missed, with an error in a change of 13% (15% among films), against a bar of 10% and 69% for predicting no change", "least_change_taken_as_resolved": "17%"}}, "failed": {"Tauc gap, between like materials": "an error in a change of 29%, against a bar of 9% and 24% for predicting no change"}}, "atoms_in_the_cell": {"Ge": 30, "Sb": 8, "Se": 35, "Te": 27}, "density_g_per_cm3": 4.913, "youngs_modulus_gpa": 19.946, "mean_coordination": 2.7, "mean_bond_length_angstrom": 2.544, "formation_energy_ev_per_atom": -0.091, "static_dielectric_constant": 15.848, "refractive_index": 3.357, "tauc_gap_ev": 0.893, "bulk_modulus_gpa": 16.016, "shear_modulus_gpa": 7.716, "electronic_dielectric_constant": 9.811, "hse06_gap_between_levels_at_gamma_ev": 0.911, "failures": [], "structure_from_the_learned_potential": {"cubic_cell_side_angstrom": 14.651, "positions_angstrom": {"Ge": [[5.528, 12.946, 0.663], [5.48, 2.574, 10.218], [8.911, 13.241, 1.619], [8.094, 0.999, 4.813], [1.295, 7.659, 13.928], [11.481, 12.86, 9.875], [2.74, 14.619, 2.291], [4.504, 4.322, 11.584], [1.661, 12.644, 5.238], [4.58, 5.351, 0.143], [2.222, 4.092, 12.673], [13.056, 10.924, 4.431], [4.725, 14.332, 10.288], [3.241, 7.919, 10.694], [1.312, 1.222, 3.882], [14.177, 10.237, 11.314], [10.247, 5.705, 12.163], [4.545, 11.485, 12.572], [0.521, 8.801, 7.827], [2.335, 6.021, 6.894], [5.978, 7.937, 1.881], [10.872, 10.487, 8.062], [6.63, 13.507, 6.428], [13.467, 8.908, 1.783], [8.675, 7.983, 6.424], [5.593, 7.34, 5.3], [2.594, 6.295, 3.428], [0.425, 2.871, 7.096], [0.026, 1.474, 0.342], [12.252, 2.803, 4.022]], "Sb": [[4.244, 11.425, 7.806], [7.182, 7.826, 12.667], [12.031, 2.568, 12.226], [10.453, 4.124, 0.93], [11.7, 2.199, 8.264], [12.082, 12.476, 0.309], [9.706, 8.688, 0.953], [7.632, 4.493, 6.82]], "Se": [[8.929, 13.753, 6.01], [3.334, 12.668, 3.491], [0.934, 10.579, 9.458], [5.751, 11.459, 5.673], [6.099, 4.322, 13.328], [3.019, 8.064, 7.999], [3.13, 12.813, 11.129], [6.127, 0.857, 11.744], [9.713, 11.245, 9.979], [12.037, 9.06, 14.505], [2.593, 4.124, 0.376], [9.078, 6.283, 0.032], [13.222, 3.946, 6.077], [6.22, 12.963, 8.836], [7.002, 11.975, 2.26], [5.788, 0.839, 5.462], [0.346, 7.076, 1.403], [1.483, 4.5, 8.518], [4.75, 6.083, 10.106], [2.685, 13.436, 7.238], [5.714, 5.464, 2.171], [9.727, 10.089, 6.031], [3.753, 1.401, 9.027], [1.147, 14.045, 0.647], [2.324, 2.251, 5.762], [12.304, 8.619, 3.793], [14.519, 14.147, 4.676], [6.5, 12.674, 13.15], [12.317, 12.342, 7.693], [10.752, 12.096, 2.561], [8.677, 9.796, 13.517], [0.823, 6.626, 5.192], [9.208, 3.009, 5.354], [8.539, 6.883, 10.729], [0.798, 9.944, 13.366]], "Te": [[4.05, 8.736, 3.677], [11.577, 5.286, 3.283], [9.287, 3.183, 12.656], [6.378, 8.172, 7.638], [0.929, 10.132, 5.434], [5.597, 9.683, 10.939], [9.954, 5.977, 7.458], [12.114, 4.438, 9.994], [4.914, 0.786, 1.18], [3.95, 7.798, 14.107], [9.578, 13.5, 13.789], [7.754, 2.743, 8.979], [8.703, 1.077, 2.314], [12.185, 0.743, 0.26], [12.265, 8.431, 11.265], [10.329, 0.469, 10.243], [12.816, 4.545, 14.173], [14.47, 11.256, 2.088], [3.506, 11.335, 0.345], [7.91, 7.064, 4.048], [14.242, 1.006, 8.692], [0.084, 3.079, 2.557], [13.298, 12.681, 11.765], [0.811, 1.948, 12.439], [4.288, 5.044, 5.443], [0.701, 6.101, 11.907], [12.201, 8.294, 8.54]]}}, "structure_relaxed_by_dft": {"cubic_cell_side_angstrom": 14.681, "positions_angstrom": {"Ge": [[5.509, 12.925, 0.713], [5.513, 2.59, 10.2], [8.917, 13.216, 1.685], [7.955, 1.092, 4.803], [1.296, 7.624, 13.873], [11.544, 12.942, 9.905], [2.693, 14.591, 2.368], [4.487, 4.329, 11.572], [1.662, 12.625, 5.318], [4.598, 5.379, 0.157], [2.201, 4.092, 12.675], [13.099, 10.822, 4.463], [4.753, 14.354, 10.297], [3.294, 7.956, 10.717], [1.279, 1.167, 3.946], [14.25, 10.263, 11.282], [10.295, 5.77, 12.338], [4.564, 11.514, 12.622], [0.647, 8.779, 7.897], [2.406, 6.05, 6.877], [6.097, 8.01, 2.006], [10.91, 10.63, 7.994], [6.556, 13.525, 6.373], [13.504, 8.814, 1.758], [8.73, 8.168, 6.519], [5.485, 7.815, 5.581], [2.786, 6.281, 3.454], [0.426, 2.924, 7.085], [14.597, 1.369, 0.398], [12.262, 2.762, 4.054]], "Sb": [[4.314, 11.354, 7.855], [7.197, 7.774, 12.686], [12.087, 2.556, 12.182], [10.406, 4.041, 0.976], [11.683, 2.325, 8.25], [12.08, 12.355, 0.312], [9.699, 8.579, 1.022], [7.628, 4.672, 6.872]], "Se": [[8.845, 13.872, 5.982], [3.322, 12.658, 3.556], [0.904, 10.717, 9.411], [5.765, 11.421, 5.665], [6.066, 4.28, 13.358], [3.145, 8.096, 7.99], [3.175, 12.804, 11.095], [6.168, 0.859, 11.744], [9.783, 11.303, 9.968], [12.036, 8.872, 14.538], [2.571, 4.174, 0.341], [9.007, 6.201, 0.071], [13.251, 4.008, 6.066], [6.231, 12.966, 8.803], [7.001, 11.957, 2.31], [5.654, 0.821, 5.456], [0.439, 7.07, 1.367], [1.507, 4.538, 8.505], [4.796, 6.102, 10.1], [2.763, 13.428, 7.257], [5.727, 5.51, 2.188], [9.869, 10.189, 5.918], [3.741, 1.397, 9.072], [1.074, 14.0, 0.733], [2.311, 2.248, 5.776], [12.393, 8.504, 3.799], [14.526, 14.108, 4.757], [6.499, 12.748, 13.218], [12.364, 12.489, 7.701], [10.774, 12.1, 2.624], [8.589, 9.761, 13.688], [0.899, 6.666, 5.19], [8.98, 3.191, 5.175], [8.647, 6.894, 10.807], [0.831, 9.932, 13.35]], "Te": [[3.933, 8.813, 3.382], [11.581, 5.23, 3.291], [9.363, 3.209, 12.636], [6.752, 8.506, 8.091], [0.979, 10.084, 5.459], [5.636, 9.731, 10.997], [10.035, 6.075, 7.396], [12.174, 4.512, 10.007], [4.839, 0.736, 1.195], [3.938, 7.74, 13.893], [9.557, 13.471, 13.864], [7.745, 2.708, 8.882], [8.677, 1.046, 2.319], [12.1, 0.599, 0.147], [12.387, 8.443, 11.115], [10.353, 0.508, 10.223], [12.788, 4.47, 14.26], [14.459, 11.188, 2.091], [3.535, 11.262, 0.334], [7.812, 7.237, 4.201], [14.2, 1.084, 8.672], [0.062, 3.003, 2.552], [13.358, 12.693, 11.82], [0.876, 1.869, 12.596], [4.437, 5.222, 5.491], [0.622, 6.077, 11.865], [12.285, 8.449, 8.384]]}}, "run_times": ["melt and quench on a learned NEP in LAMMPS, and an anneal on PET-MAD-S 1.6, 6 runs (100 atoms): 1,046 to 1,083 s each on 4 vCPUs (AMD EPYC).", "r²SCAN+rVV10 relaxation in VASP, 6 runs (100 atoms): 507 to 1,237 s each on 16 vCPUs (AMD EPYC, Intel Xeon).", "r²SCAN response to a field in VASP, 4 runs (100 atoms): 1,063 to 3,052 s each on 16 vCPUs (AMD EPYC, Intel Xeon).", "r²SCAN+rVV10 force constants in VASP, 4 runs (100 atoms): 434 to 677 s each on 16 vCPUs (AMD EPYC, Intel Xeon).", "r²SCAN+rVV10 elastic constants in VASP, 6 runs (100 atoms): 702 to 1,998 s each on 16 vCPUs (AMD EPYC, Intel Xeon).", "HSE06 levels in VASP, 4 runs (100 atoms): 162 to 275 s each on 16 vCPUs (AMD EPYC, Intel Xeon).", "r²SCAN optical spectrum in VASP, 4 runs (100 atoms): 510 to 603 s each on 16 vCPUs (AMD EPYC, Intel Xeon)."]}